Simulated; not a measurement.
{"step": "RuCl2(CO)3* + Zn(C2H5)* → Zn(C2H5)Cl* + RuCl(CO)3*", "face": "Ru(0001)", "about": "Part of a network of reactions for the thermal atomic layer deposition of Ru on itself. The slab was cut from the crystal at rev-vdW-DF2's lattice (a = 2.711, c = 4.276 Å), and is 6.4 Å thick, with its lowest 50% of atoms held. In rev-vdW-DF2's tests of this slab with Cl, CO and an adatom, a finer k-mesh than the energies' moved an energy of adsorption by up to 0.01 eV (0.5%), a wider cell (where the site was the same) by 0.01 eV (0.6%), and more held layers by 0.07 eV (3.3%), where the percentages are of those energies' mean size.", "method": "Plane-wave PAW DFT in our DFT code. rev-vdW-DF2 made the structures and vibrations, from starts that learned potentials proposed, and r²SCAN+rVV10, optB88-vdW and RPBE are single points on those structures. optB88-vdW is close kin to rev-vdW-DF2, so their agreement shows little, and RPBE has no dispersion, so it binds large fragments too weakly. A star marks what is adsorbed. Each fragment is alone in its cell on a clean face, where a film that grows is crowded and rough. Energies are electronic, with no zero-point energy unless they say so. The slab is Ru100, with its lowest 50 atoms held, in a cell of 1.59 nm² by 25 Å, with a dipole correction. Its k-mesh is 2×2 shifted for structures and 3×3 shifted for energies, which are extrapolated from a Gaussian smearing of 0.2 eV. Each energy had a search for lower electronic states. rev-vdW-DF2's also tested for a magnet, and the other methods have spin only where it found one. Wavenumbers are with the slab held still, so by the reduced mass the stretch of a bond to one of its atoms is too low, by up to about half where that atom is much the lighter. Reactants and products are each at their lowest found, and apart, from runs that aren't among those timed here. For a metal complex that any cycle doses, a whole silane, H2, O2, O3 and N2O, that is only among the forms in which it lands from the gas. Atoms count as bonded within 1.22 times the sum of their covalent radii plus 0.1 Å, and hollows of different stacking aren't told apart.", "search": "The learned potential PET-MAD began 36 scans and 80 guesses with the bonds half made, and refined the lowest. DFT tried 1 of the lowest paths, and a lower one may exist. Moves between sites and conformers are taken to be faster than the step. One calculator jumped between all these structures, which is the likely cause of any warning on its trajectory's energy.", "known_errors": ["Against 15 barriers of small molecules on Ru, Rh, Ir and NiAl, derived from measurements (three are those of functionals that match molecular beams, one of them RPBE), the mean absolute error was 0.41 eV (46% of the mean size) in rev-vdW-DF2, 0.50 (55%) in r²SCAN+rVV10, 0.35 (39%) in optB88-vdW and 0.16 (18%) in RPBE. On average rev-vdW-DF2 put the 7 from the gas 0.56 eV (77%) too low, the 5 splittings on the surface 0.29 eV (31%) too low and the 3 recombinations 0.28 eV (22%) too high. In rev-vdW-DF2, 29 differences between them of over 0.2 eV (0.87 on average) were 58% off, and 86% had the right sign. So rev-vdW-DF2 missed our pass mark (0.2 eV and 25%, with differences under 50% off and 85% right in sign). RPBE met it. Trends between faces are barely tested. No measured case had a halogen, a precursor or a large ligand, or was on Mo or a silicide.", "In all 26 whole reactions that were checked against tabulated enthalpies (of metal halides, carbonyls and RuO₄), all four methods put the way from the gaseous precursor to the film too far uphill, by a mean 1.6 to 1.9 eV a molecule (47% to 57% of the mean size). Their spread doesn't show this error, and how it's shared among the steps is unknown.", "A random 162 steps were searched again on PET-MAD alone, about three times as hard and from another seed. In rev-vdW-DF2 its top was over 0.1 eV lower (about 14% of a typical barrier) in 24, and that much higher in 11. Only 10 of the lower ones were converged saddles that lead to the products, and those were at most 0.5 eV lower.", "As a test of the program alone, VASP made r²SCAN+rVV10 single points on the same structures for 1099 steps of smaller fragments without spin. Its barriers differed from our DFT code's by a mean 0.004 eV (0.6% of their mean size), and by at most 0.03."], "outcome": "On the lowest proposed path DFT couldn't converge this step's saddle, so the barrier is only an estimate, which may be too high or too low. The top is no stationary point: DFT relaxed it with its reacting coordinates held where PET-MAD's path was highest, and with springs on any other bond within the adsorbate that was about to part. Its distances from the slab were held too, as a first relaxation slid away from that point or was otherwise unsound. ", "in_rev-vdW-DF2": {"apart": {"RuCl2(CO)3*": "Ru to 3 Ru; C to 1 Ru (×2); Cl to 2 Ru (×2)", "Zn(C2H5)*": "Zn to 3 Ru", "RuCl(CO)3*": "Ru to 3 Ru; C to 1 Ru (×2); C to 3 Ru; Cl to 1 Ru"}, "at_the_top": {"bonds_to_the_slab_Å": {"Ru1–Ru(s)": [2.76, 2.82, 2.89], "C4–Ru(s)": [2.14, 2.26, 2.26], "O5–Ru(s)": [2.16], "Cl8–Ru(s)": [2.67, 2.75], "Cl9–Ru(s)": [2.43, 2.6], "Zn10–Ru(s)": [2.55, 2.77, 2.89]}, "own_bonds_Å": {"Ru1–C2": 1.86, "C2–O3": 1.16, "Ru1–C4": 1.98, "C4–O5": 1.25, "Ru1–C6": 1.92, "C6–O7": 1.15, "Ru1–Cl9": 2.58, "Cl8–Zn10": 2.16, "Zn10–C11": 1.99, "C11–C14": 1.52}, "bader_charge_e": -0.99, "bader_charges_e": {"Ru1": 0.61, "C2": 0.88, "O3": -1.11, "C4": 0.41, "O5": -1.05, "C6": 0.93, "O7": -1.09, "Cl8": -0.51, "Cl9": -0.46, "Zn10": 0.62, "C11": -0.24, "C14": 0.03}, "work_function_eV": {"clean": 5.29, "with_it": 5.13}, "d_band_centre_of_the_bonded_atoms_when_clean_eV": -1.46, "largest_move_of_a_slab_atom_Å": 0.1, "wavenumbers_cm-1": "85i 10 16 33 38 46 56 60 66 67 74 89 98 120 130 131 136 180 213 216 243 261 303 331 358 377 383 428 473 478 482 515 532 599 879 917 998 1093 1196 1329 1379 1389 1393 1418 1924 1995 2760 2924 2937 2973 2998"}}, "notes": ["Zn(C2H5)Cl* has no energy, as it relaxed to Zn(C2H5)* + Cl*.", "Whatever has over nine atoms other than H is in a wider cell than the rest. Each energy is taken against its own cell's clean slab."], "notes_on_the_results": {"doubts": ["RuCl(CO)3* has a ligand that touches its Ru only by another atom than the usual C, which is 2.65 Å away."]}, "run_times": ["a search for a fragment's poses with the learned potential PET-MAD (109 atoms): 1,861 s on 16 vCPUs (AMD EPYC).", "a search for a step's saddles with the learned potential PET-MAD (117 atoms): 2,911 s on 16 vCPUs (AMD EPYC).", "rev-vdW-DF2 search for a saddle and its ends in our DFT code, with the learned potential PET-MAD choosing the steps (117 atoms): 2,081 s on 16 vCPUs (AMD EPYC).", "rev-vdW-DF2 relaxation of a slab in our DFT code (100 atoms): 82 s on 16 vCPUs (AMD EPYC).", "rev-vdW-DF2 single point on a slab in our DFT code, with a search for lower electronic states, 2 runs (100 atoms): 47 to 779 s each on 16 vCPUs (AMD EPYC).", "r²SCAN+rVV10 single point on a slab in our DFT code, with a search for lower electronic states, 2 runs (100 to 117 atoms): 266 to 448 s each on 16 vCPUs (AMD EPYC).", "optB88-vdW single point on a slab in our DFT code, with a search for lower electronic states, 2 runs (100 to 117 atoms): 78 to 437 s each on 16 vCPUs (AMD EPYC, Intel Xeon).", "RPBE single point on a slab in our DFT code, with a search for lower electronic states, 2 runs (100 to 117 atoms): 54 to 99 s each on 16 vCPUs (AMD EPYC).", "rev-vdW-DF2 relaxation of a held top in our DFT code, with the learned potential PET-MAD choosing the steps (117 atoms): 212 s on 16 vCPUs (Intel Xeon).", "a run of our DFT code that needed more memory (117 atoms): 968 s on 16 vCPUs (AMD EPYC).", "rev-vdW-DF2 single point on a slab in our DFT code, with a search for lower electronic states (117 atoms): 423 s on 32 vCPUs (AMD EPYC).", "rev-vdW-DF2 force constants of an adsorbate by finite differences in our DFT code, 3 runs (117 atoms): 1,293 to 2,346 s each on 16 vCPUs (AMD EPYC, Intel Xeon)."]}